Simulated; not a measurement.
{"formula": "TbInO3", "space_group": "P6_3cm", "property": "lattice thermal conductivity", "of": {"temperature_K": 300}, "method": {"name": "the phonons' Boltzmann equation with three-phonon, four-phonon and isotope scattering, and wave-like tunnelling between branches, on forces from r²SCAN", "program": "Our DFT code, phono3py 4.13 and FourPhonon 1.3, with our own scripts for the force constants", "known_error": "In our test of r²SCAN near 300 K on 44 crystals that are bonded in three dimensions, it lay typically 13% above single crystals' measured values and 50% above polycrystals', and one in ten was off by a factor of 2."}, "notes": ["The conductivity is a mean over directions, for the perfect lattice as it is at 0 K, whether or not that survives to this temperature.", "The force constants were fitted to the forces in 48 randomly displaced supercells, with Born charges found by perturbation theory in our DFT code with r²SCAN.", "The strongest bonds set the cubic forces' share, which says little of a loosely held atom.", "The carriers' medians are weighted by the heat that each mode carries, and that of the free path needn't be the product of the other two. These medians follow whichever modes still carry the heat, so more scattering can raise them.", "Branches are counted from the lowest at each wavevector.", "The phonons' mesh has 147 wavevectors, and a listed mode's share of the heat is that of all its equivalent wavevectors together. The modes nearest Γ also stand for the longer waves that the mesh misses, so their shares, and those of the lowest frequencies, depend on the mesh.", "Tunnelling between branches is in the conductivity, and is left out of the shares of the heat and of the medians.", "The crystal is taken as perfectly ordered, and any mixing of its elements on one kind of site, as in a solid solution, would usually lower the conductivity, and greatly if their masses differ widely.", "The 4f levels of Tb, which scatter phonons and hold heat in a real crystal, are left out.", "An element's sites are numbered in the order in which the structure lists them.", "Wavevectors q are in the reciprocal axes of the conventional cell.", "Our tests of these vibrations against measurement had no crystal with a partly filled 4f shell in the core.", "The remaining notes are on the crystal's structure and ground state.", "Tb is calculated as trivalent, with its 4f electrons held in the core, so their moment and levels are left out. Its PAW file is pslibrary's, regenerated with an added f projector that was set by agreement with VASP.", "Tb's filled 4f level can really lie above the anions' bands, and narrow the gap greatly.", "The gap in r²SCAN is usually too narrow, unless a real 4f level lies inside it."], "caution": "The crystal's structure or ground state is in some doubt; see the notes after the results.", "structure": {"cell": {"a": 6.312, "c": 12.279}, "sites": [["Tb", "2a", 0, 0, 0], ["Tb", "4b", "1/3", "2/3", 0.0374], ["In", "6c", 0.3335, 0, 0.2712], ["O", "2a", 0, 0, 0.3027], ["O", "4b", "1/3", "2/3", 0.2429], ["O", "6c", 0.3053, 0, 0.1004], ["O", "6c", 0.3626, 0, 0.4402]], "relaxed_in": "r²SCAN", "starting_structure": "a measured one from the Crystallography Open Database"}, "values": {"conductivity_W_per_m_K": 13, "conductivity_by_axis_W_per_m_K": {"a": 12, "b": 12, "c": 14}, "isotopically_pure_conductivity_W_per_m_K": 13, "conductivity_in_100_nm_grains_W_per_m_K": 5.9, "frequency_below_which_heat_is_carried_in_100_nm_grains_cm-1": {"50%": 71, "90%": 150}, "percent_of_heat_by_the_lowest_three_branches_in_100_nm_grains": 47, "lattice_thermal_diffusivity_mm2_per_s": 5.5, "isochoric_heat_capacity_MJ_per_m3_K": 2.37, "heat_carriers": {"median_free_path_nm": 150, "median_speed_km_per_s": 2.8, "median_lifetime_ps": 35, "percent_of_heat_capacity_that_carries_half_the_heat": 0.56}, "frequency_below_which_heat_is_carried_cm-1": {"50%": 51, "90%": 118}, "percent_of_heat_by_frequency_cm-1": {"0 to 40": 35, "40 to 60": 25, "60 to 80": 18, "80 to 100": 8, "100 to 120": 3, "120 to 140": 4, "140 to 160": 2, "over 160": 4}, "percent_of_heat_by_branch": {"1": 26, "2": 26, "3": 12, "4": 6, "5": 12, "6": 3, "7 to 90": 14}, "modes_that_carry_the_most_heat": [{"branch": 5, "at": "q = (1/7, 0, 1/3)", "equivalent_wavevectors": 12, "frequency_cm-1": 71, "speed_km_per_s": 5.3, "lifetime_ps": 30, "percent_of_heat": 8.8}, {"branch": 2, "at": "q = (1/7, 0, 0)", "equivalent_wavevectors": 6, "frequency_cm-1": 27, "speed_km_per_s": 3.0, "lifetime_ps": 180, "percent_of_heat": 8.5}, {"branch": 3, "at": "q = (1/7, 0, 0)", "equivalent_wavevectors": 6, "frequency_cm-1": 48, "speed_km_per_s": 5.3, "lifetime_ps": 52, "percent_of_heat": 8.0}, {"branch": 1, "at": "q = (1/7, 0, 1/3)", "equivalent_wavevectors": 12, "frequency_cm-1": 36, "speed_km_per_s": 2.8, "lifetime_ps": 85, "percent_of_heat": 6.9}, {"branch": 2, "at": "q = (1/7, 0, 1/3)", "equivalent_wavevectors": 12, "frequency_cm-1": 37, "speed_km_per_s": 2.9, "lifetime_ps": 63, "percent_of_heat": 5.5}, {"branch": 1, "at": "q = (1/7, 0, 0)", "equivalent_wavevectors": 6, "frequency_cm-1": 24, "speed_km_per_s": 2.7, "lifetime_ps": 120, "percent_of_heat": 5.1}, {"branch": 1, "at": "q = (0, 0, 1/3)", "equivalent_wavevectors": 2, "frequency_cm-1": 27, "speed_km_per_s": 2.9, "lifetime_ps": 210, "percent_of_heat": 3.9}, {"branch": 2, "at": "q = (0, 0, 1/3)", "equivalent_wavevectors": 2, "frequency_cm-1": 27, "speed_km_per_s": 2.9, "lifetime_ps": 210, "percent_of_heat": 3.9}], "heat_capacity_weighted_anharmonic_linewidth_percent_of_frequency": 1.8, "cubic_forces_at_classical_thermal_displacements_percent_of_harmonic": 17, "four_phonon_percent_of_heat_carrying_phonons_scattering": 3, "tunnelling_percent_of_conductivity": 4}, "ground_state": {"method": "r²SCAN", "program": "our DFT code", "energy_above_hull_meV_per_atom": 0, "magnetic_order_without_4f_moments": "none"}, "notes_on_the_results": {"notes": ["The conductivity would be 3% higher without four-phonon scattering, and unchanged in the relaxation-time approximation.", "Our own correction for the longest sound waves, which phono3py's mesh samples poorly, gives 21% of the conductivity.", "The grains' walls are taken to scatter every phonon. The conductivity in grains includes 0.53 W/(m K) of tunnelling, which was calculated again with the walls' scattering added to the modes' widths.", "Tunnelling isn't calculated again for the mean values without four-phonon scattering and with one isotope of each element, but is held at 0.53 W/(m K).", "By the fitted force constants, the lowest optical mode at Γ is 64 cm⁻¹, moving the atoms mostly perpendicular to c, with 80% of its kinetic energy on Tb (54% on Tb2 and 26% on Tb1); and the lowest mode of the waves that double the cell, at A, is 40 cm⁻¹, moving the atoms mostly perpendicular to c, with 54% of its kinetic energy on Tb (36% on Tb2 and 18% on Tb1), 33% on In and 13% on O. Under 40 cm⁻¹ the fit can be off by tens of cm⁻¹, and can hide a weak instability. A mode can be low because its atoms are heavy, so these shares needn't show which atom is held most loosely.", "A separate calculation of its harmonic spectrum, by frozen waves, found no imaginary mode at its own wavevectors.", "The remaining notes are on the crystal's structure and ground state.", "Learned potentials relaxed some other structures of this formula and put them higher, and DFT didn't calculate them, so one may still be lower."]}, "run_times": {"this_property": ["Drawing of randomly displaced supercells: 3 s on 4 vCPUs (AMD EPYC).", "Our DFT code, r²SCAN single point, 46 runs: from 12 s (90 atoms, 4 k-points) to 46 s (150 atoms, 6 k-points) on 16 vCPUs (AMD EPYC), summing to 14 min.", "Our DFT code, r²SCAN single point, 6 runs: from 27 s (120 atoms, 1 k-point) to 30 s (90 atoms, 2 k-points) on 4 vCPUs (AMD EPYC), summing to 2.8 min.", "Our DFT code, r²SCAN DFPT permittivity and Born charges with their ground state (30 atoms, 75 k-points, 144-point k-mesh for the field's response in a reduced basis): 3.6 min on 16 vCPUs (AMD EPYC).", "phono3py and FourPhonon, phonon Boltzmann transport with three-phonon scattering and randomly sampled four-phonon processes, after a fit of force constants to given forces (30 atoms, 147 three-phonon q-points): 5.5 min on 16 vCPUs (AMD EPYC).", "Together these used 6.2 vCPU-hours."]}}